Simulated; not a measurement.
{"formula": "RbUTaO6", "space_group": "Imma", "property": "orbital make-up of the electronic states", "method": {"name": "r²SCAN, with Löwdin's projections of the states", "program": "our DFT code", "known_error": "In our tests on 61 crystals, our DFT code and VASP agreed within 0.05 eV on a centre and 1 point on a share nine times in ten, but another choice of orbitals often changes a share by 10 to 60% of itself, and typically moves a centre by 0.1 eV, or by 0.3 for an early metal's d and 0.7 for a metal's p."}, "notes": ["Our DFT code projects the states on free atoms' orbitals, made orthogonal by Löwdin's method, and our own script averages over energy, so counts and shares are approximate.", "A shell's centre is the mean energy of the middle 80% of its filled states, over all its element's atoms, and its marks are the means around their 10% and 90% points. Its count includes its share of the bonds, so a formally empty shell has one too.", "What a shell has below the lowest energy that is counted, as in the 2s bands of N, O and F, is left out, so its count can be short.", "Energies are from the valence-band top, and states are counted down to −12 eV, or −17 for Rb 4p. A shell may have gaps between its marks, so its centre is a mean and needn't be a level. Weight in a distant band can pull a mark far out, and the centre too.", "In reality the 5f states of U are much changed by spin–orbit coupling and by correlation, which are left out, so their figures are only a rough guide.", "The shares of the highest filled and the lowest empty state are means over any states that are degenerate with them. Those within 0.3 eV can differ, since a flatter band nearby can outweigh that state.", "The rest of the states lies in shells that aren't named, such as most elements' outer s, or in no orbital, as between the atoms. Most metals' empty p shells aren't projected on, so their neighbours' counts and shares take in part of that weight.", "The d shell of U is wide enough to take in part of the neighbours' states, so its weight in the filled states can be too high.", "These states are calculated without spin–orbit coupling, which would split Rb 4p and Ta 5d.", "The remaining notes are on the crystal's structure and ground state.", "Where empty 5f levels set the gap, that in r²SCAN can be far narrower than a hybrid functional's, and we haven't tested it against measurement.", "With spin–orbit coupling a gap in r²SCAN is usually too narrow, so it needn't be nearer the real one than the gap without."], "values": {"filled_shells": {"Rb 4p": {"electrons_per_atom": 6.0, "centre_eV": -9.49, "lower_mark_eV": -9.5, "upper_mark_eV": -9.4}, "U 6d": {"electrons_per_atom": 1.7, "centre_eV": -3.32, "lower_mark_eV": -4.6, "upper_mark_eV": -1.6}, "U 5f": {"electrons_per_atom": 2.4, "centre_eV": -2.04, "lower_mark_eV": -3.4, "upper_mark_eV": -0.7}, "Ta 5d": {"electrons_per_atom": 2.3, "centre_eV": -3.61, "lower_mark_eV": -4.9, "upper_mark_eV": -1.8}, "O 2p": {"electrons_per_atom": 4.7, "centre_eV": -2.19, "lower_mark_eV": -4.2, "upper_mark_eV": -0.5}}, "shares_within_0.3_eV_of_the_valence_band_top_percent": {"O 2p": 89, "U 5f": 5, "the rest": 6}, "shares_within_0.3_eV_of_the_conduction_band_bottom_percent": {"U 5f": 99}, "shares_of_the_highest_filled_state_percent": {"O 2p": 86, "U 5f": 9, "Ta 5d": 1, "the rest": 4}, "shares_of_the_lowest_empty_state_percent": {"U 5f": 99, "O 2p": 1}}, "structure": {"cell": {"a": 7.438, "b": 7.846, "c": 10.717}, "sites": [["Rb", "4e", 0, 0.25, 0.5989], ["U", "4a", 0, 0, 0], ["Ta", "4c", 0.25, 0.25, 0.25], ["O", "4e", 0, 0.25, 0.305], ["O", "4e", 0, 0.25, 0.9259], ["O", "16j", 0.197, 0.0694, 0.1246]], "relaxed_in": "r²SCAN", "starting_structure": "a calculated one from the Alexandria database"}, "ground_state": {"method": "r²SCAN", "program": "our DFT code", "energy_above_hull_meV_per_atom": 22, "magnetic_order": "none"}, "notes_on_the_results": {"notes": ["The highest energy at which Rb 4p holds most of the states is −9.41 eV, and the next band begins 4.00 eV above that."]}, "run_times": {"this_property": ["Our DFT code, r²SCAN single point with density of states (18 atoms, 4×4×4 k-mesh, 9×9×9 k-mesh for the density of states): 18 s on 16 vCPUs (AMD EPYC)."]}}